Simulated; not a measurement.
{"formula": "BaSr3Pt2", "space_group": "C2/m", "property": "Bader charges", "method": {"name": "r²SCAN+rVV10, with Bader's analysis of the density", "program": "our DFT code", "known_error": "In our tests on over 100 crystals, our DFT code's and VASP's mean charges of an element differed by 0.01 e in the median, and by about 0.3 e at most, in perchlorates, where our DFT code's match a calculation with all the electrons."}, "notes": ["Sites are numbered by element in the order of the structure's list, and are given only where an element's atoms differ by 0.05 e or more.", "A Bader charge is not an oxidation state: in a salt it's usually smaller, and in an alloy it also counts how the atoms share the space.", "Our own script averages the atoms' charges, and gives any maximum of the density on a bond between two like atoms of a non-metal or metalloid to those atoms.", "Electrons between the atoms, as in an electride, count as an atom's unless the density has a maximum there.", "The values leave out spin–orbit coupling."], "structure": {"cell": {"a": 18.937, "b": 4.425, "c": 14.166, "beta": 127.21}, "sites": [["Ba", "4i", 0.0633, 0, 0.195], ["Sr", "4i", 0.1887, 0, 0.5554], ["Sr", "4i", 0.307, 0, 0.9452], ["Sr", "4i", 0.4385, 0, 0.3048], ["Pt", "4i", 0.1237, 0, 0.8745], ["Pt", "4i", 0.3739, 0, 0.6206]], "relaxed_in": "r²SCAN+rVV10", "starting_structure": "a calculated one from the Alexandria database"}, "values": {"mean_charges_e": {"Ba": 0.97, "Sr": 0.99, "Pt": -1.97}, "charges_of_unlike_sites_e": {"Sr1": 1.0, "Sr2": 0.93, "Sr3": 1.05, "Pt1": -2.01, "Pt2": -1.92}, "mean_basin_volumes_Å3": {"Ba": 38.3, "Sr": 34.4, "Pt": 47.3}}, "ground_state": {"method": "r²SCAN+rVV10", "program": "our DFT code", "energy_above_hull_meV_per_atom": 44, "magnetic_order": "none"}, "run_times": {"this_property": ["Our DFT code, r²SCAN+rVV10 single point with Bader charges (12 atoms, 216 k-points): 31 s on 16 vCPUs (AMD EPYC)."]}}